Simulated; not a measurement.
{"formula": "K2Au3", "space_group": "Immm", "property": "electric field gradients and quadrupole couplings", "method": {"name": "r²SCAN", "program": "dft", "known_error": "These runs use's own PAW data, which differ from the ground state's."}, "notes": ["The gradients are for atoms at rest. Vzz is the tensor's principal value of largest size. A coupling is the size of eQVzz/h, for the isotope's tabulated quadrupole moment Q (Stone, IAEA, INDC(NDS)-0833, 2021). A site's number counts its element's sites in the structure's order.", "Spin–orbit coupling is left out, which can move the gradients at and beside Au. In our tests it moved some heavy elements' by next to nothing, and Bi's in Bi₂Se₃ by over half."], "caution": "Some of these results are doubtful; see the notes after them.", "values": {"sites": {"K": {"Vzz_1e21_V_per_m2": -1.7, "asymmetry": 0.42, "isotope": "39K", "quadrupole_coupling_size_MHz": 2.47, "highest_NQR_line_MHz": 1.27}, "Au1": {"Vzz_1e21_V_per_m2": -29.4, "asymmetry": 0.78, "Vzz_axis": "along a", "isotope": "197Au", "quadrupole_coupling_size_MHz": 388, "highest_NQR_line_MHz": 213}, "Au2": {"Vzz_1e21_V_per_m2": 36.3, "asymmetry": 0.68, "Vzz_axis": "along c", "isotope": "197Au", "quadrupole_coupling_size_MHz": 480, "highest_NQR_line_MHz": 258}}}, "structure": {"cell": {"a": 4.894, "b": 5.507, "c": 10.011}, "sites": [["K", "4i", 0, 0, 0.3047], ["Au", "2b", 0, 0.5, 0.5], ["Au", "4g", 0, 0.2541, 0]], "relaxed_in": "r²SCAN", "starting_structure": "a measured one from the Crystallography Open Database"}, "ground_state": {"method": "r²SCAN", "program": "dft", "energy_above_hull_meV_per_atom": 0, "magnetic_order": "none"}, "notes_on_the_results": {"notes": ["By Löwdin's projections in the DFT code, Au1's d orbitals hold 9.86 electrons, and dxy + dx²−y² − (dxz + dyz)/2 − dz² is +0.05, with z along the axis of Vzz; Au2's d orbitals hold 9.83 electrons, and dxy + dx²−y² − (dxz + dyz)/2 − dz² is −0.05, with z along the axis of Vzz. These counts move charge from anions to cations, so they compare only between sites with like neighbours, and to about 0.03 electron. A positive imbalance makes Vzz more positive, but uneven p orbitals, which aren't counted, often outweigh it.", "The gradient at Au1 and Au2 is less sure than the known error says. Those of linear gold(I) were 11 to 38% too small, and those of square-planar gold(III) up to 1.9 mm/s off, most of all where the measured one is near zero.", "At K, a coarser mesh of k-points may change the gradient by up to a quarter, or by 0.04 × 10²¹ V/m² where it is small."]}, "run_times": {"this_property": ["r²SCAN single point with electric field gradients (5 atoms, 3,072 k-points): 41 s on 4 vCPUs (Intel Xeon).", "r²SCAN single point with electric field gradients on a coarser k-mesh as a check (5 atoms, 1,600 k-points): 40 s on 4 vCPUs (Intel Xeon).", "r²SCAN single point (5 atoms, 720 k-points): 21 s on 4 vCPUs (AMD EPYC).", "Together these used 6.8 vCPU-minutes."]}}